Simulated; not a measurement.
{"material": "amorphous La₆₀Zr₄₀ oxynitride with 10% N", "nominal_atomic_percent": {"La": 22.91, "N": 6.18, "O": 55.64, "Zr": 15.27}, "how_its_cells_were_made": "The learned potential PET-MAD-S 1.6 cooled 6 melts of about 98 atoms (starting temperature 3800 to 4300 K) at 86 to 250 K/ps, with its pressure corrected to DFT's, to 45% of their starting temperature, and then to 300 K in a few ps. VASP, in r²SCAN+rVV10 without spin, then relaxed each glass's atoms and volume at 0 K. Springs kept the hot anions from pairing. So fast a quench leaves more disorder than a real glass has, and the composition may really crystallise or unmix.", "cell": "Number 4 of 6. One cell's values scatter about the glass's.", "atoms_in_the_cell": {"La": 22, "N": 6, "O": 54, "Zr": 15}, "structure": {"method": "A learned potential's quench, last relaxed in r²SCAN+rVV10 by our DFT code.", "cubic_cell_side_angstrom": 11.458, "positions_angstrom": {"La": [[4.89, 10.77, 0.85], [11.39, 4.51, 1.97], [9.44, 4.03, 7.58], [2.17, 10.29, 3.08], [2.84, 3.68, 7.16], [5.61, 2.09, 9.75], [8.82, 2.51, 10.91], [3.23, 5.49, 11.01], [10.38, 9.75, 8.96], [8.25, 0.34, 6.34], [8.05, 7.51, 6.75], [4.64, 0.42, 5.63], [2.9, 2.28, 2.0], [0.76, 8.37, 0.36], [5.96, 3.94, 5.25], [11.41, 2.05, 4.54], [8.48, 10.16, 0.62], [3.69, 8.73, 9.2], [0.58, 6.31, 8.53], [7.95, 1.87, 2.93], [4.55, 7.56, 5.8], [8.55, 6.7, 2.64]], "N": [[1.96, 1.83, 8.88], [8.56, 9.03, 2.82], [5.7, 5.29, 10.73], [0.66, 9.35, 4.84], [7.56, 0.42, 10.19], [1.03, 0.94, 2.72]], "O": [[8.36, 7.74, 0.37], [2.5, 10.24, 0.48], [10.95, 11.11, 7.24], [8.14, 9.7, 7.95], [10.55, 4.78, 9.84], [11.32, 9.95, 2.11], [1.76, 3.95, 0.51], [3.95, 5.27, 5.48], [0.55, 3.3, 6.71], [10.61, 6.54, 1.11], [1.77, 10.27, 8.92], [1.59, 6.19, 6.26], [1.92, 4.54, 9.29], [6.5, 10.31, 5.29], [8.37, 4.93, 0.66], [10.71, 7.67, 10.02], [6.34, 6.74, 1.68], [1.73, 0.6, 6.13], [5.33, 7.13, 8.09], [6.46, 9.29, 10.67], [6.66, 2.62, 0.7], [6.86, 1.75, 5.01], [10.64, 2.19, 9.19], [9.31, 0.79, 1.32], [4.34, 4.97, 1.86], [3.22, 7.27, 3.86], [7.6, 3.57, 9.1], [4.03, 1.4, 11.4], [6.97, 4.19, 3.15], [9.94, 3.23, 3.31], [1.68, 3.82, 3.59], [9.55, 0.18, 4.32], [4.49, 7.76, 0.03], [6.64, 7.53, 4.67], [10.87, 2.71, 0.47], [10.8, 10.54, 11.07], [9.75, 2.06, 6.53], [4.16, 2.54, 5.62], [4.5, 10.93, 9.69], [9.56, 8.28, 5.13], [3.4, 9.5, 6.61], [0.25, 6.28, 3.92], [3.9, 0.37, 3.05], [0.35, 8.45, 7.42], [10.1, 6.28, 6.9], [7.35, 5.21, 6.82], [6.78, 11.02, 2.18], [4.82, 9.04, 2.67], [2.31, 6.91, 1.38], [4.92, 3.85, 8.26], [6.06, 0.58, 7.68], [2.1, 7.36, 9.96], [1.38, 1.33, 11.41], [7.85, 6.59, 9.47]], "Zr": [[6.67, 9.43, 3.56], [10.21, 9.84, 3.81], [2.55, 0.28, 10.14], [0.81, 3.07, 10.32], [2.17, 5.62, 4.38], [11.37, 7.46, 5.58], [6.31, 5.22, 8.72], [6.5, 7.28, 11.1], [9.47, 6.23, 10.85], [6.64, 10.61, 9.06], [4.21, 7.14, 2.05], [0.29, 1.5, 7.63], [6.3, 4.51, 1.23], [11.32, 0.57, 1.08], [1.42, 10.12, 6.66]]}}, "density": {"method": "The volume that VASP's r²SCAN+rVV10 gave after the learned potential's quench.", "known_error": "It was 4% from the measured density (root mean square) in 45 oxide glasses and dense films.", "g_per_cm3": 5.93}, "thermal_conductivity": {"method": "Calculated by the harmonic theory of Allen and Feldman, in r²SCAN+rVV10 without spin, by our plane-wave PAW DFT code. That relaxed the cell's atoms again at its volume, to 0.003 eV/Å, and found its force constants by perturbation theory, at 500 eV and Γ. They were interpolated to 4×4×4 wavevectors, with the long-ranged forces of the Born charges. A mode's diffusivity sums its couplings to the others by the heat flux, and we gave that sum's delta function a Gaussian's standard deviation of 0.93 meV, which is four spacings of the lower half of the modes. The modes have Bose–Einstein statistics, and the structure is frozen at every temperature. Anharmonicity, the long free paths of sound waves, any electrons' heat and a film's interfaces are left out.", "known_error": "It usually reads low, and it failed its check on films. For about 55 bulk oxide glasses at room temperature, it gave a median 0.8 of the measured value, and 0.65 to 1.1 for eight in ten. About a quarter of those were measured as diffusivities, which we multiplied by our own heat capacities. For 19 oxide and nitride films the median was 0.8 too, but that range was 0.5 to 1.6, and it predicted the changes between one laboratory's films no better than assuming none. In–Zn and In–Ga–Zn oxides read 0.45 to 0.75, and no oxide of Hf or Zr could be checked. Other temperatures are nearly unchecked, and the cold values can be much lower still, as Si₃N₄'s was at 100 K.", "at_300_k_w_per_m_k": 0.741, "along_x_y_and_z_at_300_k_w_per_m_k": [0.776, 0.731, 0.717], "by_temperature_w_per_m_k": {"100 K": 0.401, "150 K": 0.541, "200 K": 0.636, "250 K": 0.699, "300 K": 0.741, "400 K": 0.792, "500 K": 0.818, "600 K": 0.834}}, "dielectric_response": {"method": "Perturbation theory in r²SCAN+rVV10 by our DFT code, on a shifted 2×2×2 mesh, with the ions' part from the harmonic modes at Γ. One soft mode can dominate that part in a cell.", "known_error": "These weren't themselves checked against measurements. In 356 oxide cells both constants were a median 2% above those of a method in VASP, whose static constant erred by about 25% against measured oxides. That one was 1.6 to 1.8 times too high for five of nine films with much La or Zr, and only 0.4 to 0.6 of the four highest measured constants, those of Nb₂O₅, SrTa₂O₆, LaLuO₃ and a bismuth borate.", "electronic_dielectric_constant": 4.64, "static_dielectric_constant": 25.7, "mean_born_charges_e": {"La": 4.17, "N": -3.22, "O": -2.65, "Zr": 4.72}}, "notes_on_the_results": {"remarks": ["1 of the 6 melts showed Bragg peaks at first, and ended amorphous only when cooled again, faster."]}, "run_times": ["r²SCAN+rVV10 relaxation, perturbation theory with a field and Allen–Feldman sums in our DFT code (97 atoms): 644 s on 16 vCPUs (AMD EPYC)."]}